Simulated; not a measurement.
{"formula": "Ir2GaAl3", "space_group": "Pmc2_1", "property": "electric field gradients and quadrupole couplings", "method": {"name": "r²SCAN", "program": "dft", "known_error": "These runs use's own PAW data, which differ from the ground state's."}, "notes": ["The gradients are for atoms at rest. Vzz is the tensor's principal value of largest size. A coupling is the size of eQVzz/h, for the isotope's tabulated quadrupole moment Q (Stone, IAEA, INDC(NDS)-0833, 2021). A site's number counts its element's sites in the structure's order.", "Spin–orbit coupling is left out, which can move the gradients at and beside Ir. In our tests it moved some heavy elements' by next to nothing, and Bi's in Bi₂Se₃ by over half."], "caution": "Some of these results are doubtful; see the notes after them.", "structure": {"cell": {"a": 3.866, "b": 8.104, "c": 5.672}, "sites": [["Ir", "2a", 0, 0.084, 0], ["Ir", "2b", 0.5, 0.4108, 0.4921], ["Ga", "2a", 0, 0.3977, 0.8081], ["Al", "2a", 0, 0.2206, 0.3997], ["Al", "2b", 0.5, 0.0971, 0.6856], ["Al", "2b", 0.5, 0.2811, 0.0922]], "relaxed_in": "r²SCAN", "starting_structure": "a calculated one from the Alexandria database"}, "values": {"sites": {"Ir1": {"Vzz_1e21_V_per_m2": -22.7, "asymmetry": 0.12, "Vzz_axis": "along b (towards a neighbouring Al)", "isotope": "191Ir", "quadrupole_coupling_size_MHz": 449, "highest_NQR_line_MHz": 225}, "Ir2": {"Vzz_1e21_V_per_m2": -24.1, "asymmetry": 0.12, "Vzz_axis": "towards a neighbouring Al", "isotope": "191Ir", "quadrupole_coupling_size_MHz": 475, "highest_NQR_line_MHz": 238}, "Ga": {"Vzz_1e21_V_per_m2": -4.24, "asymmetry": 0.49, "isotope": "69Ga", "quadrupole_coupling_size_MHz": 17.5, "highest_NQR_line_MHz": 9.1}, "Al1": {"Vzz_1e21_V_per_m2": 2.24, "asymmetry": 0.78, "isotope": "27Al", "quadrupole_coupling_size_MHz": 7.95, "highest_NQR_line_MHz": 2.18}, "Al2": {"Vzz_1e21_V_per_m2": -1.62, "asymmetry": 0.25, "isotope": "27Al", "quadrupole_coupling_size_MHz": 5.75, "highest_NQR_line_MHz": 1.7}, "Al3": {"Vzz_1e21_V_per_m2": -2.42, "asymmetry": 0.71, "isotope": "27Al", "quadrupole_coupling_size_MHz": 8.58, "highest_NQR_line_MHz": 2.38}}}, "ground_state": {"method": "r²SCAN", "program": "dft", "energy_above_hull_meV_per_atom": 42, "magnetic_order": "none"}, "notes_on_the_results": {"notes": ["By Löwdin's projections in the DFT code, Ir1's d orbitals hold 8.20 electrons, and dxy + dx²−y² − (dxz + dyz)/2 − dz² is +0.01, with z along the axis of Vzz; Ir2's d orbitals hold 8.17 electrons, and dxy + dx²−y² − (dxz + dyz)/2 − dz² is −0.01, with z along the axis of Vzz. These counts move charge from anions to cations, so they compare only between sites with like neighbours, and to about 0.03 electron. A positive imbalance makes Vzz more positive, but uneven p orbitals, which aren't counted, often outweigh it.", "The gradient at Ir1 and Ir2 is less sure than the known error says.", "At Ga, Al1, Al2 and Al3, a coarser mesh of k-points may change the gradient by up to a quarter, or by 0.04 × 10²¹ V/m² where it is small."]}, "run_times": {"this_property": ["r²SCAN single point with electric field gradients (12 atoms, 1,056 k-points): 2.7 min on 4 vCPUs (Intel Xeon).", "r²SCAN single point with electric field gradients on a coarser k-mesh as a check (12 atoms, 490 k-points): 44 s on 4 vCPUs (Intel Xeon).", "r²SCAN single point (12 atoms, 490 k-points): 47 s on 4 vCPUs (AMD EPYC).", "Together these used 17 vCPU-minutes."]}}